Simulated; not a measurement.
{"formula": "Cu2ZnSnSe4", "space_group": "I-42m", "property": "phonon-limited electrical resistivity", "method": {"name": "An attempt at harmonic phonons and their coupling to the electrons by linear response in r²SCAN, without spin–orbit coupling", "program": "dft", "known_error": "In our tests, several metals that have been made had an imaginary phonon in PBEsol, and of the 48 that didn't, three had one in r²SCAN."}, "notes": ["The remaining notes are on the crystal's structure and ground state.", "r²SCAN puts Cu's and Ag's filled d levels too high, so such a compound's gap is typically 0.6 to 1.1 eV too narrow, and can close."], "values": {"resistivity_300K_microohm_cm": null}, "structure": {"cell": {"a": 5.69, "c": 11.417}, "sites": [["Cu", "4d", 0, 0.5, 0.25], ["Zn", "2a", 0, 0, 0], ["Sn", "2b", 0, 0, 0.5], ["Se", "8i", 0.2411, 0.2411, 0.1342]], "relaxed_in": "r²SCAN", "starting_structure": "a calculated one from the Materials Project"}, "ground_state": {"method": "r²SCAN", "program": "dft", "energy_above_hull_meV_per_atom": 9, "magnetic_order": "none"}, "notes_on_the_results": {"notes": ["No value is given. Its phonons are real at the calculated wavevectors but come out imaginary between them, as they do in a crystal that is nearly unstable, or on a mesh that is too coarse. One such is 1.5i meV, at q = (0.08, 0, 0) in the reciprocal axes of the cell that is given, which may be a real instability or the interpolation's fault. There were 2 runs, in which the phonons' mesh, the k-points and the Fermi surface's mesh stood for supercells of the following widths. At 11, 34 and 91 Å, some phonons came out imaginary between the calculated wavevectors. At 16, 32 and 97 Å, the run couldn't be completed."]}, "run_times": {"this_property": ["r²SCAN single point, 2 runs (8 atoms): 10 s (75 k-points) and 32 s (432 k-points) on 4 vCPUs (AMD EPYC).", "r²SCAN relaxation (8 atoms, 200 k-points, 2 steps): 24 s on 4 vCPUs (AMD EPYC).", "r²SCAN DFPT electron–phonon coupling with its ground state, Boltzmann resistivity and Eliashberg equations, stopped early after an imaginary phonon (8 atoms, 243 k-points, 9-point q-mesh): 40 min on 60 vCPUs (AMD EPYC).", "r²SCAN DFPT electron–phonon coupling with its ground state, Boltzmann resistivity and Eliashberg equations, stopped by an error (8 atoms, 128 k-points, 16-point q-mesh): 93 min on 60 vCPUs (Intel Xeon).", "Together these used 132 vCPU-hours."]}}